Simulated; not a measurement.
{"material": "amorphous SiO₂/largely crystalline HfO₂ with an oxide layer of 75% Pr and 25% Zr", "family": "dipole layers between amorphous silica and largely crystalline hafnia", "design": {"dopant": "Zr", "codopant": "Pr", "share": 75}, "added_cations_1e14_per_cm2": {"Pr": 5.44, "Zr": 1.81}, "method": "Learned potentials made this structure. NEP89 quenched the two films, and PET-MAD relaxed them, and then, with every mass set to 25 u, melted the middle of the stack at 5000 K, held it at 3200 K for 4.5 ps, cooled it to 1400 K in 9 ps and then to 100 K, and relaxed it. r²SCAN in our DFT code at 500 eV (PAW, Γ point, dipole correction) then relaxed it for up to 12 steps, towards 0.12 eV/Å. Atoms tagged 0 stayed where the potentials put them, and those tagged 2 moved as one body. The undoped stacks' and crystalline oxides' values were calculated beforehand in our DFT code, with the same PAW files. A threshold shift is the vacuum step of a blank, which is the same stack with a layer of HfO₂, less this stack's. The learned potential is poor for open 4f shells, so it melted La in place of Pr, and only the DFT relaxation tells the two apart. There Pr is trivalent, with its 4f electrons held in the core, so their levels are left out of the gap.", "check_against_measurements": "This method missed its check: for six elements, differences between mean shifts were 0.32 V off, where 0.25 was allowed and predicting no change gives 0.44. That supports a large change's direction, and not its size. The other quantities are unchecked. No measured shift was compared for Pr. No measured shift was compared for Zr.", "limits": "There is no silicon channel, gate metal or fixed charge, and the layer was put at the interface by hand. The potentials have no explicit long-range electrostatics. PET-MAD's energies favour large dipoles more than r²SCAN's do, so it probably exaggerates differences between layers. The slab's free faces can set its gap. The melt's height is fixed by an assumed volume for each oxide, which the added thickness mostly repeats.", "note": "This is one small glass. Its step scatters from glass to glass by 0.6 to 1.2 V, depending on the layer, so only the mean of many is a prediction. A state's shares are as our DFT code divides it among the atoms, and another division would give other shares.", "caution": "Some of these results are doubtful; see the notes after them.", "zero_of_the_shifts": "The blank only adds HfO₂ to HfO₂, which should shift nothing, yet its vacuum step lies 0.26 ± 0.05 V from that of the stack with no layer, for an unknown cause. So the zero of these shifts is unsure by about that much, and those from the blank were mostly more negative than the measured ones.", "threshold_shift_of_all_cells_V": {"mean": -0.411, "standard_error": 0.062, "cells": 128, "mean_from_the_stack_with_no_layer": -0.146}, "r2SCAN": {"vacuum_step_hafnia_less_silica_eV": -1.156, "slab_gap_eV": 4.278, "highest_filled_state_shares": {"Si": 0.03, "O": 0.95, "Hf": 0.02, "Pr": 0.01, "Zr": 0.0}, "lowest_empty_state_shares": {"Si": 0.0, "O": 0.4, "Hf": 0.6, "Pr": 0.0, "Zr": 0.0}, "threshold_shift_V": -0.628, "largest_force_left_eV_per_angstrom": 0.062, "dopants": {"Pr": {"effective_coordination_number": 5.57, "oxygen_bond_angstrom": 2.428, "share_of_its_oxygens_on_Si": 0.46, "share_of_its_oxygens_on_Hf": 0.54}, "Zr": {"effective_coordination_number": 4.54, "oxygen_bond_angstrom": 2.029, "share_of_its_oxygens_on_Si": 0.44, "share_of_its_oxygens_on_Hf": 0.44}}, "Si_O_Si_bridges": 41, "oxygens_on_one_Si": 14, "O_O_bonds": 0}, "structure_from_the_learned_potentials": {"cell_angstrom": [10.5, 10.5, 30.0], "elements": "Si Si Si O O Si O Si O O O O O Si O Si O Si O O O Si O O Si O O O O O Si Si Si O Si Si O Si O O O O Si O Si O O O O O Si Si O O O Si Si O O O Si O O Si O O O O O O O O O O Hf O Hf Hf Hf O O Hf O O O O O O Hf Hf O Hf Hf O O Hf Hf O O Hf Hf Hf O O O Hf O Hf O Hf Hf O O O O O Hf O O Hf O O O O O O O O O O Hf O O O O O Hf O O Hf O O O Hf O Pr O Pr O Zr O O O Pr O O O O O O O Zr Pr Pr Pr", "tags": "011111111000010101011101111100100011001111100111110000000001000010010111211122221121122112212122121221212111221211121122111121211211222121222221111111111111111111111", "positions_angstrom": [[6.223, 4.49, 6.796], [6.133, 4.651, 9.801], [8.946, 2.061, 11.139], [4.286, 9.971, 12.983], [3.275, 6.624, 15.904], [1.084, 5.752, 11.259], [0.842, 4.87, 9.9], [2.347, 6.793, 17.188], [9.696, 4.233, 14.778], [4.187, 0.811, 6.146], [7.568, 8.087, 6.248], [6.368, 3.982, 8.324], [7.666, 4.291, 6.049], [6.944, 9.382, 15.374], [9.73, 7.758, 7.729], [3.397, 10.463, 11.744], [4.166, 2.169, 8.34], [9.482, 2.812, 14.072], [9.373, 4.705, 7.983], [10.264, 1.14, 11.384], [6.328, 3.202, 15.485], [0.746, 1.022, 12.671], [4.89, 8.663, 6.601], [0.312, 10.241, 13.531], [4.504, 0.227, 14.416], [6.957, 6.055, 10.308], [6.75, 9.064, 10.791], [4.28, 1.812, 14.147], [3.679, 10.112, 8.44], [10.27, 10.38, 7.456], [7.272, 10.272, 9.756], [9.988, 9.17, 8.47], [6.169, 7.696, 7.057], [6.127, 0.39, 8.621], [6.29, 7.572, 10.247], [3.757, 6.303, 10.424], [9.416, 6.224, 5.699], [9.2, 7.764, 6.194], [9.376, 3.195, 10.079], [0.332, 5.352, 12.6], [2.956, 6.262, 18.642], [2.808, 7.178, 9.431], [1.799, 8.237, 10.15], [8.571, 9.499, 9.147], [10.389, 3.931, 8.996], [5.888, 8.353, 15.96], [7.767, 1.055, 10.638], [6.336, 3.558, 10.919], [4.55, 5.128, 9.695], [7.887, 10.152, 16.554], [9.216, 4.729, 6.353], [3.746, 9.859, 6.819], [6.428, 7.874, 8.68], [5.076, 3.48, 6.191], [2.205, 9.547, 6.279], [0.645, 10.102, 6.123], [0.906, 2.618, 6.454], [0.977, 9.071, 9.09], [0.717, 1.18, 5.651], [2.727, 5.706, 11.564], [3.995, 2.358, 6.72], [5.842, 6.102, 6.758], [2.51, 2.918, 6.328], [4.596, 0.791, 9.102], [4.364, 0.757, 10.692], [0.59, 2.769, 8.074], [10.373, 3.712, 5.777], [0.728, 7.324, 10.975], [10.183, 8.895, 5.428], [8.073, 8.33, 20.519], [2.623, 9.201, 11.126], [4.856, 7.357, 10.99], [9.747, 4.571, 22.75], [5.09, 1.507, 17.021], [7.119, 1.826, 16.671], [0.975, 8.42, 20.111], [0.998, 0.436, 23.043], [6.247, 8.344, 24.14], [2.743, 3.098, 24.142], [6.247, 9.818, 22.751], [5.93, 3.5, 19.564], [9.773, 1.795, 20.46], [6.246, 1.846, 22.557], [3.12, 3.355, 19.672], [9.722, 0.493, 18.893], [4.495, 1.801, 24.515], [0.996, 1.806, 24.515], [4.56, 0.911, 20.809], [6.413, 1.792, 20.429], [9.746, 3.1, 24.142], [2.748, 9.821, 22.756], [9.751, 7.057, 20.408], [6.243, 3.096, 24.142], [8.214, 3.204, 17.687], [0.997, 7.054, 24.516], [9.75, 8.348, 24.144], [2.717, 1.621, 20.363], [2.747, 1.848, 22.557], [4.538, 4.433, 17.198], [4.496, 0.434, 23.042], [4.494, 5.682, 23.035], [8.018, 9.739, 19.038], [6.25, 7.094, 22.553], [4.427, 5.912, 20.882], [7.992, 1.801, 24.513], [0.865, 9.762, 18.494], [8.016, 5.819, 20.923], [4.386, 4.732, 19.143], [7.997, 7.051, 24.509], [0.996, 5.687, 23.039], [6.113, 7.426, 20.304], [0.992, 4.248, 24.569], [8.17, 3.054, 20.549], [9.408, 5.769, 18.809], [2.486, 0.432, 18.737], [4.495, 4.242, 24.563], [4.129, 2.905, 15.925], [0.969, 5.999, 20.948], [9.752, 1.85, 22.558], [2.747, 8.346, 24.142], [9.559, 8.425, 18.299], [4.115, 4.424, 14.43], [0.421, 2.894, 19.357], [6.864, 0.922, 18.664], [7.995, 4.244, 24.564], [0.495, 2.354, 13.591], [9.749, 9.821, 22.755], [10.283, 7.927, 15.398], [7.996, 0.483, 20.894], [6.246, 4.568, 22.75], [2.644, 7.264, 20.482], [2.034, 8.354, 17.556], [4.498, 7.049, 24.509], [2.745, 7.098, 22.555], [9.757, 7.1, 22.556], [4.268, 8.394, 20.199], [7.995, 5.683, 23.038], [0.981, 0.711, 20.971], [2.743, 4.57, 22.753], [7.996, 0.432, 23.042], [4.499, 9.491, 24.567], [7.995, 9.493, 24.568], [0.999, 9.496, 24.572], [7.772, 4.552, 19.261], [1.012, 5.882, 16.836], [4.417, 9.751, 17.687], [2.13, 3.18, 16.039], [1.907, 4.985, 14.546], [6.758, 5.557, 13.674], [9.68, 6.824, 17.028], [6.144, 0.182, 14.756], [6.34, 8.717, 18.72], [2.274, 1.036, 12.196], [0.181, 2.608, 17.161], [6.241, 5.961, 18.876], [3.626, 10.144, 15.594], [8.933, 1.714, 15.18], [0.428, 0.128, 16.654], [8.557, 2.704, 12.658], [8.06, 8.876, 14.325], [8.124, 6.276, 16.06], [9.827, 9.848, 15.195], [5.916, 3.427, 13.122], [8.747, 6.417, 13.746], [5.694, 5.963, 15.773]]}, "structure_after_r2SCAN": {"cell_angstrom": [10.5, 10.5, 30.0], "elements": "Si Si Si O O Si O Si O O O O O Si O Si O Si O O O Si O O Si O O O O O Si Si Si O Si Si O Si O O O O Si O Si O O O O O Si Si O O O Si Si O O O Si O O Si O O O O O O O O O O Hf O Hf Hf Hf O O Hf O O O O O O Hf Hf O Hf Hf O O Hf Hf O O Hf Hf Hf O O O Hf O Hf O Hf Hf O O O O O Hf O O Hf O O O O O O O O O O Hf O O O O O Hf O O Hf O O O Hf O Pr O Pr O Zr O O O Pr O O O O O O O Zr Pr Pr Pr", "tags": "011111111000010101011101111100100011001111100111110000000001000010010111211122221121122112212122121221212111221211121122111121211211222121222221111111111111111111111", "positions_angstrom": [[6.223, 4.49, 6.796], [6.164, 4.635, 9.81], [9.007, 1.986, 11.123], [4.377, 9.688, 12.84], [3.371, 6.251, 15.79], [1.12, 5.697, 11.258], [0.867, 4.843, 9.886], [2.465, 6.399, 17.091], [9.821, 3.994, 14.786], [4.187, 0.811, 6.146], [7.568, 8.087, 6.248], [6.368, 3.982, 8.324], [7.666, 4.291, 6.049], [7.051, 8.966, 15.235], [9.73, 7.758, 7.729], [3.448, 10.317, 11.701], [4.166, 2.169, 8.34], [9.554, 2.58, 14.078], [9.373, 4.705, 7.983], [10.311, 1.031, 11.33], [6.476, 2.843, 15.407], [0.772, 0.809, 12.625], [4.89, 8.663, 6.601], [0.315, 9.996, 13.424], [4.643, -0.133, 14.297], [6.978, 6.051, 10.295], [6.746, 9.054, 10.783], [4.451, 1.456, 14.036], [3.679, 10.112, 8.44], [10.27, 10.38, 7.456], [7.267, 10.259, 9.751], [9.988, 9.17, 8.47], [6.169, 7.696, 7.057], [6.127, 0.39, 8.621], [6.295, 7.561, 10.244], [3.768, 6.265, 10.399], [9.416, 6.224, 5.699], [9.2, 7.764, 6.194], [9.418, 3.161, 10.098], [0.395, 5.231, 12.593], [3.079, 5.807, 18.512], [2.8, 7.099, 9.38], [1.791, 8.161, 10.098], [8.571, 9.499, 9.147], [10.389, 3.931, 8.996], [5.972, 7.988, 15.866], [7.783, 1.03, 10.64], [6.416, 3.515, 10.878], [4.576, 5.086, 9.702], [8.041, 9.723, 16.374], [9.216, 4.729, 6.353], [3.746, 9.859, 6.819], [6.428, 7.874, 8.68], [5.076, 3.48, 6.191], [2.205, 9.547, 6.279], [0.645, 10.102, 6.123], [0.906, 2.618, 6.454], [0.977, 9.071, 9.09], [0.717, 1.18, 5.651], [2.754, 5.671, 11.55], [3.995, 2.358, 6.72], [5.842, 6.102, 6.758], [2.51, 2.918, 6.328], [4.596, 0.791, 9.102], [4.376, 0.72, 10.692], [0.59, 2.769, 8.074], [10.373, 3.712, 5.777], [0.728, 7.255, 10.947], [10.183, 8.895, 5.428], [8.159, 7.79, 20.376], [2.653, 9.099, 11.047], [4.855, 7.33, 10.958], [9.82, 4.0, 22.611], [5.193, 1.116, 16.875], [7.238, 1.433, 16.546], [1.048, 7.875, 19.99], [1.071, -0.134, 22.904], [6.32, 7.774, 24.001], [2.816, 2.527, 24.004], [6.32, 9.248, 22.612], [6.058, 2.992, 19.374], [9.859, 1.258, 20.34], [6.32, 1.275, 22.419], [3.305, 2.892, 19.592], [9.78, 0.009, 18.75], [4.568, 1.231, 24.376], [1.07, 1.236, 24.377], [4.612, 0.439, 20.639], [6.471, 1.277, 20.274], [9.82, 2.529, 24.004], [2.821, 9.25, 22.618], [9.85, 6.516, 20.285], [6.317, 2.526, 24.003], [8.42, 2.708, 17.611], [1.07, 6.484, 24.377], [9.823, 7.778, 24.006], [2.721, 1.18, 20.22], [2.82, 1.278, 22.418], [4.65, 4.041, 17.055], [4.57, -0.136, 22.903], [4.568, 5.112, 22.897], [8.09, 9.224, 18.916], [6.323, 6.524, 22.414], [4.52, 5.401, 20.754], [8.066, 1.231, 24.375], [0.967, 9.298, 18.458], [8.145, 5.259, 20.805], [4.518, 4.262, 18.999], [8.071, 6.481, 24.37], [1.069, 5.117, 22.901], [6.178, 6.94, 20.193], [1.066, 3.678, 24.43], [8.276, 2.521, 20.409], [9.509, 5.271, 18.662], [2.586, -0.015, 18.594], [4.568, 3.672, 24.425], [4.206, 2.529, 15.807], [1.052, 5.454, 20.813], [9.826, 1.28, 22.42], [2.821, 7.776, 24.004], [9.657, 7.953, 18.162], [4.171, 4.036, 14.319], [0.731, 2.231, 19.34], [6.93, 0.413, 18.511], [8.068, 3.673, 24.426], [0.555, 2.132, 13.568], [9.822, 9.25, 22.617], [10.386, 7.471, 15.252], [8.055, -0.055, 20.753], [6.319, 3.998, 22.612], [2.736, 6.746, 20.361], [2.186, 7.955, 17.487], [4.571, 6.479, 24.37], [2.819, 6.527, 22.417], [9.831, 6.53, 22.418], [4.337, 7.901, 20.156], [8.069, 5.112, 22.899], [1.04, 0.075, 20.819], [2.817, 4.0, 22.615], [8.07, -0.138, 22.904], [4.572, 8.921, 24.428], [8.069, 8.922, 24.429], [1.072, 8.926, 24.434], [7.872, 4.051, 19.149], [1.131, 5.501, 16.723], [4.528, 9.409, 17.567], [2.211, 2.781, 15.96], [1.952, 4.652, 14.509], [6.767, 5.224, 13.576], [9.748, 6.352, 16.908], [6.285, -0.221, 14.606], [6.38, 8.258, 18.631], [2.318, 0.848, 12.218], [0.325, 2.04, 17.073], [6.361, 5.49, 18.774], [3.741, 9.78, 15.451], [9.048, 1.429, 15.138], [0.531, -0.334, 16.561], [8.623, 2.572, 12.67], [8.149, 8.42, 14.178], [8.143, 5.92, 15.98], [9.942, 9.392, 15.097], [5.984, 3.12, 13.05], [8.806, 6.074, 13.688], [5.743, 5.604, 15.632]]}, "notes_on_the_results": {"known_limit": "Where our DFT code holds a lanthanide's 4f shell in the core, it uses pslibrary's PAW files with an added f projector. That projector was set by agreement with VASP, so a repeat in VASP isn't wholly independent. "}, "run_times": ["melt and quench of 2 cells with the learned potential PET-MAD, 64 runs (165 atoms): 2,134 to 5,197 s each on 4 vCPUs (AMD EPYC, Intel Xeon).", "r²SCAN relaxation in our DFT code, 128 runs (165 atoms): 143 to 984 s each on 16 vCPUs (AMD EPYC, Intel Xeon).", "HSE06 single point in our DFT code, 4 runs (165 atoms): 661 to 1,002 s each on 16 vCPUs (AMD EPYC, Intel Xeon)."]}